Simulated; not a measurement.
{"formula": "VCoAs", "space_group": "P-62m", "property": "plasma frequency and Fermi velocity", "method": {"name": "r²SCAN", "program": "The DFT code and BoltzTraP2 26.3.1", "known_error": "In our tests on 28 metals, its plasma frequencies missed the measured ones by 13% in the median and were mostly too high, most of all in the magnets Fe and FeSn, at 1.7 and 2.6 times the measured."}, "notes": ["BoltzTraP2 interpolated the bands from 402 irreducible k-points. The sums over the Fermi surface are at 300 K, without spin–orbit coupling. The plasma frequency is Drude's, unscreened. All electrons are taken to have one mean free path λ, which isn't calculated. Correlations that make electrons heavier are left out.", "These are the figures of the magnetic order that is given, and can change much with that order.", "The remaining notes are on the crystal's structure and ground state.", "r²SCAN puts the magnetic metals Cr, Fe and Co too low in energy beside many of their compounds, so one that has been made can seem unstable, most of all where that element is among its competing phases.", "r²SCAN can give a metal moments that are too large, or that the real one lacks, and can choose the wrong order.", "r²SCAN's large moments on V made several metals' volumes over 5% too large in our tests."], "caution": "The crystal's structure or ground state is in some doubt; see the notes after the results.", "values": {"plasma_frequency_eV": 1.32, "rms_fermi_velocity_1e5_m_per_s": 1.24, "resistivity_times_mean_free_path_1e-16_ohm_m2": 43.3, "lowest_plasma_frequency_eV": 0.75, "highest_plasma_frequency_eV": 2.03, "resistivity_times_mean_free_path_along_best_axis_1e-16_ohm_m2": 19.8, "resistivity_times_mean_free_path_along_worst_axis_1e-16_ohm_m2": 107}, "structure": {"cell": {"a": 6.016, "c": 3.726}, "sites": [["V", "3f", 0.4155, 0, 0], ["Co", "3g", 0.7545, 0, 0.5], ["As", "1a", 0, 0, 0], ["As", "2d", "1/3", "2/3", 0.5]], "relaxed_in": "r²SCAN", "starting_structure": "a calculated one from the Alexandria database"}, "ground_state": {"method": "r²SCAN", "program": "dft", "energy_above_hull_meV_per_atom": 28, "magnetic_order": "antiferromagnetic"}, "notes_on_the_results": {"notes": ["The plasma frequency is 0.75 eV in the ab plane and 2.03 along c, with a root mean square of 1.32. On their own k-mesh, these sums have 0.56 states per eV and atom at the Fermi level.", "The resistivity times λ is 107 × 10⁻¹⁶ Ω m² in the ab plane and 19.8 along c, with a harmonic mean of 43.3.", "The remaining notes are on the crystal's structure and ground state.", "The crystal lies 28 meV per atom above another structure of this formula, one from the Materials Project in space group Pnma.", "A non-collinear magnetic order, of which none was calculated, is likely to be lower.", "In its magnetic order, a distortion strains the crystal by up to 0.3% and shifts atoms by up to 0.06 Å, which is averaged out in the structure that is given."]}, "run_times": {"this_property": ["r²SCAN single point with band energies, 5 runs (18 atoms, 650 k-points, spin-polarised): from 88 s (bands at 320 k-points) to 3.8 min (bands at 402 k-points) on 16 vCPUs, summing to 13 min.", "BoltzTraP2, band interpolation and Boltzmann transport, 3 runs (18 atoms, 18 bands): from 6 s (70 irreducible k-points) to 7 s (402 irreducible k-points) on 4 vCPUs (AMD EPYC), summing to 19 s.", "Together these used 3.5 vCPU-hours."]}}